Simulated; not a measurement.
{"formula": "Ti7Rh4Ir2B8", "space_group": "Pm", "property": "orbital make-up of the electronic states", "method": {"name": "r²SCAN, with Löwdin's projections of the states", "program": "our DFT code", "known_error": "In our tests on 61 crystals, our DFT code and VASP agreed within 0.05 eV on a centre and 1 point on a share nine times in ten, but another choice of orbitals often changes a share by 10 to 60% of itself, and typically moves a centre by 0.1 eV, or by 0.3 for an early metal's d and 0.7 for a metal's p."}, "notes": ["Our DFT code projects the states on free atoms' orbitals, made orthogonal by Löwdin's method, and our own script averages over energy, so counts and shares are approximate.", "A shell's centre is the mean energy of the middle 80% of its filled states, over all its element's atoms, and its marks are the means around their 10% and 90% points. Its count includes its share of the bonds, so a formally empty shell has one too.", "Energies are from the Fermi level, and states are counted down to −12 eV, or −17 for Ti 3d and B 2p. A shell may have gaps between its marks, so its centre is a mean and needn't be a level. Weight in a distant band can pull a mark far out, and the centre too.", "Densities of states are of both spins, and are converged to about 5%, except beside narrow peaks and in dips. Those at the Fermi level are averaged over about 0.1 eV, so beside a steep edge they take in its tail.", "The rest of the states lies in shells that aren't named, such as most elements' outer s, or in no orbital, as between the atoms. Most metals' empty p shells aren't projected on, so their neighbours' counts and shares take in part of that weight.", "These states are calculated without spin–orbit coupling, which would split Ir 5d."], "values": {"filled_shells": {"Ti 3d": {"electrons_per_atom": 2.8, "centre_eV": -2.85, "lower_mark_eV": -6.5, "upper_mark_eV": -0.6}, "Rh 4d": {"electrons_per_atom": 8.2, "centre_eV": -3.67, "lower_mark_eV": -6.0, "upper_mark_eV": -1.6}, "Ir 5d": {"electrons_per_atom": 7.8, "centre_eV": -4.03, "lower_mark_eV": -6.6, "upper_mark_eV": -1.7}, "B 2p": {"electrons_per_atom": 2.6, "centre_eV": -4.61, "lower_mark_eV": -8.2, "upper_mark_eV": -1.8}}, "states_at_the_fermi_level_per_eV_per_atom": 0.38, "mean_states_per_eV_per_atom_in_ranges_from_the_fermi_level": {"−1.5 to 0 eV": 0.35, "−0.3 to 0 eV": 0.38, "0 to 0.3 eV": 0.42, "0 to 1.5 eV": 0.68}, "shares_at_the_fermi_level_percent": {"Ti 3d": 52, "Rh 4d": 22, "Ir 5d": 11, "B 2p": 8, "the rest": 8}, "states_at_the_fermi_level_per_eV_per_atom_of_its_element": {"Ti 3d": 0.59, "Rh 4d": 0.43, "Ir 5d": 0.42, "B 2p": 0.078}}, "structure": {"cell": {"a": 9.198, "b": 3.189, "c": 9.202, "beta": 119.96}, "sites": [["Ti", "1a", 0, 0, 0], ["Ti", "1a", 0.0854, 0, 0.3633], ["Ti", "1a", 0.275, 0, 0.9143], ["Ti", "1a", 0.3611, 0, 0.2765], ["Ti", "1a", 0.4468, 0, 0.6392], ["Ti", "1a", 0.6388, 0, 0.1929], ["Ti", "1a", 0.7238, 0, 0.5538], ["Rh", "1b", 0.0081, 0.5, 0.7673], ["Rh", "1b", 0.2053, 0.5, 0.6301], ["Rh", "1b", 0.714, 0.5, 0.7845], ["Rh", "1b", 0.8711, 0.5, 0.4339], ["Ir", "1b", 0.5167, 0.5, 0.9242], ["Ir", "1b", 0.8545, 0.5, 0.1216], ["B", "1a", 0.0282, 0, 0.6105], ["B", "1a", 0.6947, 0, 0.9442], ["B", "1b", 0.1429, 0.5, 0.2122], ["B", "1b", 0.2081, 0.5, 0.0589], ["B", "1b", 0.2969, 0.5, 0.4303], ["B", "1b", 0.4262, 0.5, 0.1231], ["B", "1b", 0.5143, 0.5, 0.4942], ["B", "1b", 0.5793, 0.5, 0.3418]], "relaxed_in": "r²SCAN", "starting_structure": "a calculated one from the Materials Project"}, "ground_state": {"method": "r²SCAN", "program": "our DFT code", "energy_above_hull_meV_per_atom": 55, "magnetic_order": "none"}, "notes_on_the_results": {"notes": ["Within 1.5 eV of the Fermi level the density of states, per eV and atom and averaged over about 0.1 eV, is highest (1.11) at +1.20 eV. Within 1.5 eV of the Fermi level it is lowest (0.23) at −0.50 eV."]}, "run_times": {"this_property": ["Our DFT code, r²SCAN single point with density of states (21 atoms, 275 k-points, 1,701-point k-mesh for the density of states): 4.2 min on 16 vCPUs (Intel Xeon)."]}}